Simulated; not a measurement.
{"material": "amorphous SiO₂/largely crystalline HfO₂ with an oxide layer of 75% Ti and 25% Ce", "family": "dipole layers between amorphous silica and largely crystalline hafnia", "design": {"dopant": "Ti", "codopant": "Ce", "share": 25}, "added_cations_1e14_per_cm2": {"Ce": 1.81, "Ti": 5.44}, "method": "Learned potentials made this structure. NEP89 quenched the two films, and PET-MAD relaxed them, and then, with every mass set to 25 u, melted the middle of the stack at 5000 K, held it at 3200 K for 4.5 ps, cooled it to 1400 K in 9 ps and then to 100 K, and relaxed it. r²SCAN at 500 eV (PAW, Γ point, dipole correction) then relaxed it for up to 12 steps, towards 0.12 eV/Å. Atoms tagged 0 stayed where the potentials put them, and those tagged 2 moved as one body. The undoped stacks' and crystalline oxides' values were calculated beforehand in the DFT code, with the same PAW files. A threshold shift is the vacuum step of a blank, which is the same stack with a layer of HfO₂, less this stack's.", "check_against_measurements": "This method missed its check: for six elements, differences between mean shifts were 0.32 V off, where 0.25 was allowed and predicting no change gives 0.44. That supports a large change's direction, and not its size. The other quantities are unchecked. No measured shift was compared for Ce. Measured with Ti alone, in other stacks: about +0.25 V for 1 nm of its oxide (Maeng et al., Applied Physics Letters 96, 082905, 2010).", "limits": "There is no silicon channel, gate metal or fixed charge, and the layer was put at the interface by hand. The potentials have no explicit long-range electrostatics. PET-MAD's energies favour large dipoles more than r²SCAN's do, so it probably exaggerates differences between layers. The slab's free faces can set its gap. The melt's height is fixed by an assumed volume for each oxide, which the added thickness mostly repeats.", "note": "This is one small glass. Its step scatters from glass to glass by 0.6 to 1.2 V, depending on the layer, so only the mean of many is a prediction. A state's shares are as the DFT code divides it among the atoms, and another division would give other shares.", "zero_of_the_shifts": "The blank only adds HfO₂ to HfO₂, which should shift nothing, yet its vacuum step lies 0.26 ± 0.05 V from that of the stack with no layer, for an unknown cause. So the zero of these shifts is unsure by about that much, and those from the blank were mostly more negative than the measured ones.", "threshold_shift_of_all_cells_V": {"mean": -0.278, "standard_error": 0.061, "cells": 122, "mean_from_the_stack_with_no_layer": -0.015}, "r2SCAN": {"vacuum_step_hafnia_less_silica_eV": -1.782, "slab_gap_eV": 1.5, "highest_filled_state_shares": {"Si": 0.01, "O": 0.91, "Hf": 0.01, "Ti": 0.03, "Ce": 0.04}, "lowest_empty_state_shares": {"Si": 0.0, "O": 0.03, "Hf": 0.0, "Ti": 0.0, "Ce": 0.97}, "threshold_shift_V": -0.131, "largest_force_left_eV_per_angstrom": 0.115, "dopants": {"Ce": {"effective_coordination_number": 4.18, "oxygen_bond_angstrom": 2.193, "share_of_its_oxygens_on_Si": 0.11, "share_of_its_oxygens_on_Hf": 0.33}, "Ti": {"effective_coordination_number": 4.46, "oxygen_bond_angstrom": 1.881, "share_of_its_oxygens_on_Si": 0.29, "share_of_its_oxygens_on_Hf": 0.46}}, "Si_O_Si_bridges": 43, "oxygens_on_one_Si": 10, "O_O_bonds": 0}, "structure_from_the_learned_potentials": {"cell_angstrom": [10.5, 10.5, 29.0], "elements": "Si Si O O O O Si Si O Si Si Si O O Si O O O O O Si Si Si O Si Si O O Si Si O Si O O O O O Si Si O O O O O O O O O O O Si O Si O O O Si O O O Si O O O O O O O O Si Si O O O O O O O O Hf Hf O Hf Hf O O Hf O O Hf Hf O O O Hf O O O O O O O Hf O O Hf Hf Hf Hf O O Hf Hf O O O Hf Hf O O O O O O Hf O O Hf Hf O O O O Hf O O Hf O O O Hf O Hf O O Ti O Ti Ce O O O Ti Ti Ce O Ti O O O O O O O O Ti O O", "tags": "010100010111011111010101011000001110111100011011101101011010000110011010122222112222222112211212121211111112222112212221112122121212211111221111111111111111111111111111", "positions_angstrom": [[0.085, 1.847, 6.213], [1.17, 8.322, 9.28], [5.733, 1.923, 8.875], [1.541, 4.992, 10.295], [9.48, 2.924, 5.582], [9.494, 8.159, 6.153], [8.336, 3.964, 6.208], [1.115, 10.234, 11.815], [6.788, 7.422, 5.923], [3.014, 4.472, 10.795], [6.797, 1.44, 10.024], [2.954, 1.978, 12.658], [6.843, 3.628, 5.634], [4.082, 5.723, 10.999], [4.605, 7.28, 11.086], [4.557, 1.53, 12.735], [10.39, 4.669, 12.212], [1.211, 4.829, 14.485], [8.656, 5.58, 6.104], [9.041, 5.575, 10.157], [0.212, 9.227, 6.504], [10.428, 4.75, 10.609], [4.4, 2.756, 8.48], [9.855, 6.588, 13.902], [8.275, 7.118, 6.585], [8.922, 7.11, 9.619], [1.464, 9.324, 10.495], [4.267, 8.167, 5.141], [3.259, 9.254, 5.892], [3.869, 7.798, 8.26], [1.657, 8.867, 5.78], [5.261, 3.991, 5.895], [5.638, 3.58, 13.934], [6.077, 7.724, 11.598], [1.64, 9.363, 13.096], [4.216, 2.88, 5.27], [10.052, 10.464, 12.152], [9.001, 5.878, 15.067], [5.957, 2.374, 12.851], [3.627, 3.445, 9.695], [1.594, 2.156, 5.664], [10.28, 0.24, 6.017], [2.362, 7.375, 8.688], [4.706, 7.928, 9.6], [2.367, 1.698, 14.118], [8.092, 7.309, 8.205], [8.279, 1.65, 9.382], [2.912, 3.542, 12.137], [6.531, 2.452, 11.316], [3.715, 9.208, 7.462], [0.552, 5.667, 13.289], [8.313, 8.264, 10.546], [5.203, 6.975, 5.82], [2.548, 6.239, 16.868], [8.313, 3.641, 7.789], [7.516, 9.538, 12.739], [7.077, 8.988, 11.292], [0.012, 2.103, 7.814], [0.02, 7.293, 9.642], [4.516, 6.73, 7.26], [3.172, 1.799, 5.941], [5.078, 5.465, 5.195], [3.427, 1.845, 7.552], [1.563, 6.688, 12.557], [10.108, 3.345, 9.924], [3.462, 0.288, 5.384], [4.916, 3.97, 7.507], [2.069, 1.054, 11.64], [6.615, 10.352, 10.455], [9.313, 2.744, 8.682], [2.429, 7.951, 13.111], [0.502, 9.185, 8.122], [3.697, 9.682, 16.416], [4.31, 4.281, 22.046], [1.833, 2.526, 23.804], [4.642, 6.031, 23.857], [9.892, 2.524, 23.858], [1.834, 6.028, 23.804], [0.938, 9.391, 16.085], [9.384, 5.992, 18.53], [3.2, 9.528, 22.331], [7.082, 9.529, 23.802], [5.787, 7.777, 23.432], [0.536, 4.273, 23.433], [4.31, 0.779, 22.047], [1.782, 7.778, 21.845], [0.535, 7.774, 23.432], [10.336, 7.815, 18.348], [5.712, 0.371, 17.877], [0.538, 0.774, 23.433], [8.45, 9.527, 22.33], [0.346, 6.015, 20.018], [5.598, 5.909, 19.816], [9.562, 0.775, 22.046], [1.316, 4.726, 16.437], [7.032, 7.774, 21.845], [2.531, 8.284, 18.202], [1.833, 9.526, 23.804], [9.916, 5.805, 16.426], [7.084, 6.03, 23.805], [5.547, 2.344, 19.707], [2.941, 9.614, 20.235], [6.725, 4.159, 19.703], [3.13, 0.946, 18.353], [8.092, 2.488, 20.189], [1.42, 7.787, 19.781], [1.561, 4.299, 19.804], [3.199, 6.03, 22.331], [5.785, 0.777, 23.433], [4.642, 9.527, 23.857], [7.08, 2.526, 23.802], [4.128, 9.584, 18.492], [9.594, 9.667, 18.563], [9.893, 6.025, 23.855], [1.782, 4.277, 21.848], [7.714, 7.412, 17.965], [8.449, 2.524, 22.332], [8.45, 6.025, 22.33], [4.64, 2.53, 23.859], [8.198, 9.417, 20.068], [2.935, 2.596, 20.203], [2.872, 7.667, 14.615], [9.56, 4.273, 22.047], [8.277, 0.782, 18.278], [3.2, 2.529, 22.33], [7.032, 0.776, 21.846], [0.389, 2.544, 19.987], [5.785, 4.278, 23.434], [9.444, 2.533, 18.52], [7.03, 4.279, 21.848], [8.127, 6.077, 20.193], [1.782, 0.779, 21.846], [9.561, 7.776, 22.043], [6.651, 7.659, 19.73], [9.843, 1.713, 14.064], [2.896, 6.093, 20.016], [6.809, 0.67, 19.673], [0.302, 0.786, 18.138], [4.311, 7.779, 22.044], [9.892, 9.525, 23.857], [1.641, 0.862, 19.762], [8.27, 0.008, 15.259], [4.16, 5.843, 18.193], [5.152, 7.723, 18.088], [8.599, 4.373, 14.61], [2.412, 8.396, 16.251], [6.054, 8.796, 15.632], [8.586, 2.628, 15.041], [6.059, 0.364, 15.75], [4.418, 2.496, 16.401], [0.412, 9.632, 20.045], [5.313, 5.738, 16.294], [4.1, 2.59, 18.438], [8.675, 0.224, 13.485], [1.046, 1.114, 15.653], [6.95, 2.591, 16.1], [5.56, 3.747, 15.847], [5.371, 4.108, 18.072], [0.229, 4.333, 18.217], [2.91, 4.119, 18.251], [3.629, 8.098, 12.053], [1.751, 2.8, 16.462], [7.2, 1.594, 13.633], [7.67, 6.702, 15.321], [5.646, 9.462, 19.957], [6.426, 7.278, 16.464], [8.17, 4.247, 18.318], [9.635, 2.529, 16.482]]}, "structure_after_r2SCAN": {"cell_angstrom": [10.5, 10.5, 29.0], "elements": "Si Si O O O O Si Si O Si Si Si O O Si O O O O O Si Si Si O Si Si O O Si Si O Si O O O O O Si Si O O O O O O O O O O O Si O Si O O O Si O O O Si O O O O O O O O Si Si O O O O O O O O Hf Hf O Hf Hf O O Hf O O Hf Hf O O O Hf O O O O O O O Hf O O Hf Hf Hf Hf O O Hf Hf O O O Hf Hf O O O O O O Hf O O Hf Hf O O O O Hf O O Hf O O O Hf O Hf O O Ti O Ti Ce O O O Ti Ti Ce O Ti O O O O O O O O Ti O O", "tags": "010100010111011111010101011000001110111100011011101101011010000110011010122222112222222112211212121211111112222112212221112122121212211111221111111111111111111111111111", "positions_angstrom": [[0.085, 1.847, 6.213], [1.167, 8.312, 9.271], [5.733, 1.923, 8.875], [1.539, 5.01, 10.281], [9.48, 2.924, 5.582], [9.494, 8.159, 6.153], [8.336, 3.964, 6.208], [1.161, 10.223, 11.815], [6.788, 7.422, 5.923], [3.013, 4.495, 10.772], [6.804, 1.449, 10.013], [2.962, 2.008, 12.618], [6.843, 3.628, 5.634], [4.085, 5.741, 10.99], [4.65, 7.283, 11.079], [4.562, 1.557, 12.695], [10.434, 4.719, 12.225], [1.274, 4.902, 14.502], [8.656, 5.58, 6.104], [9.016, 5.601, 10.21], [0.212, 9.227, 6.504], [10.422, 4.779, 10.613], [4.4, 2.756, 8.48], [9.921, 6.64, 13.927], [8.275, 7.118, 6.585], [8.92, 7.118, 9.616], [1.468, 9.288, 10.512], [4.267, 8.167, 5.141], [3.259, 9.254, 5.892], [3.869, 7.798, 8.26], [1.657, 8.867, 5.78], [5.261, 3.991, 5.895], [5.668, 3.555, 13.956], [6.144, 7.706, 11.547], [1.731, 9.398, 13.107], [4.216, 2.88, 5.27], [10.098, 10.445, 12.181], [9.073, 5.918, 15.086], [5.976, 2.365, 12.845], [3.636, 3.447, 9.702], [1.594, 2.156, 5.664], [10.28, 0.24, 6.017], [2.362, 7.375, 8.688], [4.698, 7.952, 9.604], [2.393, 1.74, 14.09], [8.092, 7.309, 8.205], [8.288, 1.644, 9.384], [2.902, 3.573, 12.125], [6.567, 2.455, 11.323], [3.715, 9.208, 7.462], [0.608, 5.72, 13.288], [8.369, 8.317, 10.532], [5.203, 6.975, 5.82], [2.637, 6.257, 16.909], [8.313, 3.641, 7.789], [7.538, 9.545, 12.742], [7.113, 9.003, 11.275], [0.012, 2.103, 7.814], [0.024, 7.262, 9.602], [4.516, 6.73, 7.26], [3.172, 1.799, 5.941], [5.078, 5.465, 5.195], [3.427, 1.845, 7.552], [1.617, 6.745, 12.565], [10.086, 3.375, 9.93], [3.462, 0.288, 5.384], [4.916, 3.97, 7.507], [2.082, 1.063, 11.614], [6.622, 10.366, 10.465], [9.313, 2.744, 8.682], [2.512, 7.98, 13.128], [0.502, 9.185, 8.122], [3.805, 9.704, 16.444], [4.369, 4.316, 22.084], [1.893, 2.56, 23.842], [4.702, 6.065, 23.896], [9.952, 2.558, 23.896], [1.893, 6.063, 23.842], [1.06, 9.436, 16.086], [9.464, 6.023, 18.566], [3.259, 9.562, 22.369], [7.142, 9.564, 23.84], [5.847, 7.811, 23.47], [0.595, 4.308, 23.471], [4.369, 0.813, 22.085], [1.841, 7.813, 21.883], [0.594, 7.809, 23.47], [10.422, 7.852, 18.384], [5.805, 0.413, 17.91], [0.598, 0.808, 23.472], [8.51, 9.561, 22.369], [0.422, 6.046, 20.051], [5.674, 5.938, 19.869], [9.622, 0.81, 22.084], [1.391, 4.772, 16.448], [7.092, 7.809, 21.883], [2.615, 8.318, 18.231], [1.893, 9.561, 23.842], [9.98, 5.83, 16.448], [7.143, 6.064, 23.843], [5.636, 2.36, 19.753], [3.015, 9.634, 20.269], [6.81, 4.191, 19.741], [3.232, 0.97, 18.403], [8.181, 2.52, 20.218], [1.5, 7.82, 19.812], [1.636, 4.331, 19.836], [3.258, 6.065, 22.369], [5.844, 0.811, 23.471], [4.701, 9.562, 23.896], [7.139, 2.561, 23.841], [4.213, 9.611, 18.53], [9.685, 9.701, 18.616], [9.952, 6.059, 23.894], [1.842, 4.312, 21.886], [7.787, 7.409, 18.01], [8.508, 2.559, 22.37], [8.509, 6.06, 22.368], [4.699, 2.565, 23.897], [8.276, 9.447, 20.109], [3.018, 2.631, 20.244], [2.95, 7.688, 14.637], [9.619, 4.307, 22.085], [8.371, 0.813, 18.308], [3.259, 2.564, 22.369], [7.091, 0.811, 21.884], [0.471, 2.576, 20.003], [5.844, 4.313, 23.472], [9.532, 2.566, 18.534], [7.089, 4.313, 21.886], [8.207, 6.109, 20.23], [1.842, 0.814, 21.884], [9.62, 7.81, 22.082], [6.723, 7.685, 19.774], [9.848, 1.747, 14.033], [2.969, 6.132, 20.054], [6.902, 0.699, 19.707], [0.4, 0.81, 18.158], [4.37, 7.814, 22.082], [9.952, 9.559, 23.896], [1.725, 0.89, 19.789], [8.338, 0.039, 15.268], [4.238, 5.863, 18.25], [5.23, 7.744, 18.137], [8.643, 4.42, 14.625], [2.513, 8.429, 16.272], [6.166, 8.836, 15.732], [8.63, 2.669, 15.038], [6.15, 0.394, 15.793], [4.492, 2.536, 16.464], [0.49, 9.671, 20.096], [5.401, 5.747, 16.347], [4.186, 2.624, 18.496], [8.716, 0.224, 13.469], [1.076, 1.166, 15.633], [7.012, 2.619, 16.118], [5.614, 3.777, 15.856], [5.45, 4.138, 18.136], [0.313, 4.371, 18.243], [2.992, 4.143, 18.297], [3.731, 8.115, 12.096], [1.812, 2.847, 16.467], [7.197, 1.577, 13.653], [7.748, 6.747, 15.364], [5.725, 9.498, 19.992], [6.506, 7.286, 16.525], [8.251, 4.279, 18.355], [9.696, 2.568, 16.478]]}, "run_times": ["melt and quench of 2 cells with the learned potential PET-MAD, 64 runs (168 atoms): 2,931 to 5,860 s each on 4 vCPUs (AMD EPYC).", "r²SCAN relaxation, 128 runs (168 atoms): 215 to 11,271 s each on 16 vCPUs (AMD EPYC, Intel Xeon).", "HSE06 single point, 4 runs (168 atoms): 455 to 694 s each on 16 vCPUs (AMD EPYC)."]}